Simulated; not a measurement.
{"formula": "Ti3Nb2Rh2", "space_group": "I4/mmm", "property": "relaxed structure and formation energy", "method": {"name": "r²SCAN", "program": "dft", "known_error": "On alloys and other crystals with few anions or none in our tests, it missed measured formation enthalpies by 0.05 eV per atom and volumes by 1.5% on average. Its competing phases and elements may have used any of our builds. Put on one zero, their energies agreed within 0.13 meV per atom in nine of ten, but about one magnetic run in fifty ended in another state."}, "notes": ["A learned potential took the relaxation's first steps, and DFT finished it. No distortion of lower symmetry was looked for, except any that an order of spins or orbitals brings, so the crystal may be unstable against one.", "The hull is built from a list of measured and predicted phases of these elements, in the same method. Most of those were relaxed by a learned potential and then loosely by DFT, which in a few left the potential's cell as it was.", "In our tests the cohesive energies of 22 transition metals missed by 0.4 eV per atom on average, and a compound carries its elements' errors in proportion.", "The states at the Fermi level are averaged over about 0.1 eV.", "A label such as Ti1 counts that element's sites, in the structure's order.", "The formation energy is relative to ω-Ti (lower in r²SCAN than its usual form), bcc Nb and fcc Rh.", "Our list of phases has no other structure of this formula, so none was compared."], "values": {"formation_energy_eV_per_atom": -0.498, "energy_above_hull_meV_per_atom": 29, "cohesive_energy_eV_per_atom": 5.9, "band_gap_eV": 0.0, "states_at_fermi_level_per_eV_per_atom": 0.73, "unenhanced_sommerfeld_coefficient_mJ_per_K2_per_mol_of_atoms": 1.73, "density_g_per_cm3": 8.0, "volume_Å3_per_atom": 15.87, "magnetic_order": "none", "dimensions_of_bonding": 3, "is_polar": false, "nearest_neighbours_Å": {"Ti–Rh": 2.68, "Nb–Nb": 2.78}, "neighbours": {"Ti1": "8 Rh at 2.68 Å and 6 Ti (2 at 3.08 and 4 at 3.16 Å)", "Ti2": "4 Rh at 2.75 Å, 5 Nb (4 at 2.79 and 1 at 3.33 Å) and 5 Ti (1 at 3.08 and 4 at 3.16 Å)", "Nb": "8 Nb (4 at 2.78 and 4 at 3.16 Å), 5 Ti (4 at 2.79 and 1 at 3.33 Å) and 1 Rh at 3.27 Å", "Rh": "8 Ti (4 at 2.68 and 4 at 2.75 Å), 5 Rh (1 at 2.96 and 4 at 3.16 Å) and 1 Nb at 3.27 Å"}, "lowest_mixture_of_other_formulas": [{"formula": "Ti2Rh", "space_group": "I4/mmm", "share_of_atoms": 0.471, "formation_energy_eV_per_atom": -0.667, "structure_is_from": "the Materials Project"}, {"formula": "Nb8Rh", "space_group": "I4/mmm", "share_of_atoms": 0.3, "formation_energy_eV_per_atom": -0.157, "structure_is_from": "OQMD"}, {"formula": "Ti6NbRh5", "space_group": "Immm", "share_of_atoms": 0.229, "formation_energy_eV_per_atom": -0.727, "structure_is_from": "Alexandria"}], "energy_above_that_mixture_meV_per_atom": 29}, "structure": {"cell": {"a": 3.155, "c": 22.313}, "sites": [["Ti", "2a", 0, 0, 0], ["Ti", "4e", 0, 0, 0.1379], ["Nb", "4e", 0, 0, 0.2871], ["Rh", "4e", 0, 0, 0.4338]], "relaxed_in": "r²SCAN", "before_relaxation": {"source": "a calculated one from the Alexandria database", "space_group": "I4/mmm", "cell": {"a": 3.182, "c": 22.302}, "sites": [["Ti", "2a", 0, 0, 0], ["Ti", "4e", 0, 0, 0.1378], ["Nb", "4e", 0, 0, 0.2872], ["Rh", "4e", 0, 0, 0.4335]]}}, "notes_on_the_results": {"notes": ["No lower state came from starting with parallel or opposed spins."]}, "run_times": {"relaxation_and_ground_state": ["The learned potential PET-MAD, first guess at the structure, which DFT may not use (7 atoms): 14 s on 4 vCPUs (AMD EPYC).", "r²SCAN single point, 11 runs: from 8 s (7 atoms, 288 k-points, light settings) to 34 s (14 atoms, 144 k-points, spin-polarised, light settings) on 4 vCPUs (AMD EPYC), summing to 2.9 min.", "r²SCAN single point (14 atoms, 196 k-points, spin-polarised, light settings): 14 s on 16 vCPUs (AMD EPYC).", "r²SCAN relaxation (7 atoms, 324 k-points, 5 steps): 17 s on 4 vCPUs (AMD EPYC).", "r²SCAN single point with band energies (7 atoms, 400 k-points, bands at 198 k-points): 19 s on 4 vCPUs (AMD EPYC).", "Together these used 19 vCPU-minutes."]}}